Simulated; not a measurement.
{"defect": "Si in place of Hf", "place": "2.5 Å into the amorphous HfO₂ from interface 1, amorphous In₃GaZn₂O₈ under amorphous HfO₂", "stack": "amorphous HfO₂ on amorphous In₃GaZn₂O₈", "series": ["Si on the Hf site of amorphous HfO₂ in a stack of amorphous HfO₂ on amorphous In₃GaZn₂O₈, by its depth at interface 1, amorphous In₃GaZn₂O₈ under amorphous HfO₂"], "model": "The clean cell has 260 atoms and is 11.0 × 11.0 Å in the plane. It repeats 14 Å of amorphous In₃GaZn₂O₈ and 12 Å of amorphous HfO₂, with no vacuum. The periodic stack has 14 Å of amorphous In₃GaZn₂O₈ and 12 Å of amorphous HfO₂, with two abrupt interfaces and no hydrogen. Both glasses were melted and quenched together, with walls to keep their cations from mixing, on the learned potential NEP89, and then annealed on the learned potential PET-MAD, while a restraint kept the layers from polarising along the normal. This one was chosen from 8 that r²SCAN relaxed, by their energies, gaps, built-in fields and odd coordinations. It was quenched as InGaZnO₄, and In then replaced half of the Ga, evenly in depth and on the sites with more neighbours. r²SCAN aged it by keeping whichever of 812 local disturbances lowered it, and relaxed its atoms and its period at a fixed area. The glass rearranged on that replacement, with atoms moving by up to 2.3 Å, so a site may have other neighbours than in the InGaZnO₄ stack. The disorder of so small a cell leaves a built-in field of about 0.4 V/nm in the amorphous In₃GaZn₂O₈, in r²SCAN. It is one model of many possible local structures.", "method": "Plane-wave PAW DFT in our DFT code, with waves that fade out about a cutoff of 510 eV and end at 561, the one k-point (¼, ¼, ¼) and 0.01 eV of Gaussian smearing. The meta-GGA r²SCAN and the screened hybrid HSE06 each relaxed all the atoms, at a fixed lattice. The learned potential PET-MAD, which knows no charge, relaxed 48 starts near this site and proposed 23 forms. Rough neutral single points, and then the relaxed states' orbitals, suggested which charges could be stable with the Fermi level between about -0.4 and 3.9 eV on HSE06's scale below. No charge past ±4 was tried, nor past ±2 in a cell that differs from the clean one only by an O atom or an added H. r²SCAN relaxed the likeliest forms, and some that were built by rule, with the charge +4, +3, +2, +1, 0 or −1. In each charge that it held, it also relaxed any new form among the lowest two that another learned potential found from those forms and 32 or more distortions. That search had two rounds, whose starts and forms are counted together, repeats included. The second had more and other distortions, and handed up to twice as many forms to r²SCAN. HSE06 relaxed the lowest of them and further starts, with the charge +4, +3, +2, +1, 0 or −1. Each charge's lowest state was then solved again, in every functional, with a free spin and a search for lower electronic states. A charge counts only if it stays at the defect. Its periodic images are removed by this study's own solution of Komsa and Pasquarello's model, with a Gaussian charge and a fitted dipole between layers of calculated permittivity, lined up at the far atoms. As a check, HSE06 relaxed each state again in a cell of twice the area, without that search. A layer's band edges are calculated apart, in the same functional on a k-mesh, and lined up by the potential at its inner atoms. They are the bulk material's, and lack a thin layer's confinement, though a monolayer's are those of the lone sheet. A crystal's have r²SCAN's shift from spin–orbit coupling, which nothing else has, and a glass's lie in the tails of its bands. No energy has vibrations or temperature.", "known_errors": "Against 10 measured levels of dangling bonds at Si and SiC under SiO₂, HSE06 was 0.58 eV off on average (28% of the gap). That failed our check, as it did no better between like cases than predicting no change. On Si its +1/0 levels were on average 0.31 eV too low (28%), and its 0/−1 levels 0.13 eV too high (12%). On SiC those of a C adatom over a second-layer C, which may not be the measured centre, were 2.01 eV too high (62%). Against 46 measured levels of main-group defects in bulk crystals, placed in the middle of such stacks' channels, HSE06 gave a value for 43, and was 0.13 eV off on average (7% of the gap). That missed our marks, but beat predicting no change between like cases. Against 24 measured levels of transition metals placed likewise, HSE06 was 0.18 eV off on average (13% of the gap). That passed our check. Against 9 measured levels in insulators, which are less surely assigned, HSE06 gave a value for 7, and was 0.54 eV off on average (8% of the insulator's calculated gap), mostly too low. That missed our marks, but beat predicting no change between like cases. Against 36 measured valence offsets at insulators, HSE06 was 0.73 eV off on average (36% of their size), mostly too low. That missed our marks, but beat predicting no change between like cases. HSE06's isotropic hyperfine couplings were a median of 22% from 9 measured ones. That missed our marks, but beat predicting no change between like cases. A 4×4 k-mesh moved r²SCAN's formation energies of seven defects by up to 0.03 eV (about 1%) in a stack on Si that is 12 Å wide, and a Si vacancy's by 0.18 eV (about 5%) in one of 11 Å. The search for forms had one round unless the method says two, and it can miss a lower one, above all in a glass. After one round, a harder search put some charge over 0.1 eV lower in r²SCAN in 18 of 70 random defects, by 0.55 eV on average (19% of those formation energies) and up to 1.3. After two, a third round did so in 8 of 50 others, by 0.47 eV on average (23% of those formation energies) and up to 1.0. A state with fewer than two unpaired electrons had our DFT code's light search for lower electronic states, and its standard one lowered none of 180 such states. In 139 defects, VASP's r²SCAN levels on the same structures differed by 0.02 eV on average (0.8% of the first layer's HSE06 gap).", "notes": ["In HSE06's charge +4 and +2 the stack's own anions have bonded to each other (O88–O193, O97–O187 and O97–O242), which takes two holes. A level that makes such a bond may be the stack's own, and the search reaches it beside only some defects.", "A cell of twice the area moves HSE06's energy of charge +4 by +0.32 eV, +3 by +0.27 eV and 0 by +0.17 eV, so the values aren't converged to better than that.", "The defect may have further levels in its own layer's wider gap, since a charge whose orbital lies in the bands of amorphous In₃GaZn₂O₈ can't be kept on it here.", "A level within about 1 eV of an edge of amorphous HfO₂ may be that of a carrier which the glass traps by itself, beside the defect."], "conventions": "Edges, levels and orbitals count from each functional's own valence edge of amorphous In₃GaZn₂O₈, where that layer comes nearest to the defect. A formation energy has the Fermi level there, and exchanges atoms with Si and hcp Hf. A solid element has its r²SCAN structure, a dense k-mesh, and no spin unless it's Cr, Mn, Fe, Co or Ni. A hybrid's energy for a metal is a doubtful zero, as the program often warned there of an unstable state, and its search lowered Co and Ni by 0.1 to 0.3 eV an atom. Atoms keep their numbers in the clean stack. The near atoms' places count from the defect's centre, with z across the layers. Each is at its periodic image nearest that, so a bond may cross the cell's edge. An IAO charge is an atom's charge in our DFT code's intrinsic atomic orbitals. A distortion includes any shift of whole layers against each other, which so small a cell can exaggerate.", "the_site_in_the_clean_stack_in_HSE06": {"atoms": [{"atom": "Hf178", "bonds_angstrom": ["O 2.009", "O 2.047", "O 2.063", "O 2.148", "O 2.224", "O 2.228", "O 2.534", "O 2.799"], "iao_charge": 1.48}]}, "band_edges_eV": {"HSE06": {"amorphous In₃GaZn₂O₈": {"valence": 0.0, "conduction": 2.26}, "amorphous HfO₂": {"valence": -0.44, "conduction": 5.12}}, "HISS": {"amorphous In₃GaZn₂O₈": {"valence": 0.0, "conduction": 3.19}, "amorphous HfO₂": {"valence": -0.48, "conduction": 5.87}}, "TASK": {"amorphous In₃GaZn₂O₈": {"valence": 0.0, "conduction": 2.07}, "amorphous HfO₂": {"valence": -0.62, "conduction": 4.7}}, "r²SCAN": {"amorphous In₃GaZn₂O₈": {"valence": 0.0, "conduction": 1.18}, "amorphous HfO₂": {"valence": -0.54, "conduction": 3.91}}}, "lowest held charges as the Fermi level rises through the gap of amorphous In₃GaZn₂O₈": {"HSE06": ["+4", "+2", "0"], "HISS": ["+4", "+2", "0"], "TASK": ["0"], "r²SCAN": ["+2", "0"]}, "charge_transition_levels": [{"charges": "+4/+3", "eV": {"HSE06": 0.38, "HISS": 0.86, "TASK": -0.9, "r²SCAN": -0.69}, "against amorphous In₃GaZn₂O₈": {"in the gap": ["HSE06", "HISS"], "under the valence edge": ["TASK", "r²SCAN"]}, "in_HSE06": {"both_charges_can_be_the_lowest": false, "mass_weighted_distortion_angstrom_root_u": 6.2, "note": "The two charges differ in their bonds, so the distortion and any relaxation energy include that rebonding, which may have a barrier.", "from the edges of amorphous In₃GaZn₂O₈, eV": {"over_valence": 0.38, "under_conduction": 1.88}, "from the edges of amorphous HfO₂, eV": {"over_valence": 0.82, "under_conduction": 4.73}, "eV in a cell of twice the area": 0.33}}, {"charges": "+4/+2", "eV": {"HSE06": 0.27, "HISS": 0.68, "TASK": -0.66, "r²SCAN": -0.57}, "against amorphous In₃GaZn₂O₈": {"in the gap": ["HSE06", "HISS"], "under the valence edge": ["TASK", "r²SCAN"]}, "in_HSE06": {"both_charges_can_be_the_lowest": true, "mass_weighted_distortion_angstrom_root_u": 17.7, "note": "The two charges differ in their bonds, so the distortion and any relaxation energy include that rebonding, which may have a barrier.", "from the edges of amorphous In₃GaZn₂O₈, eV": {"over_valence": 0.27, "under_conduction": 1.99}, "from the edges of amorphous HfO₂, eV": {"over_valence": 0.71, "under_conduction": 4.84}, "eV in a cell of twice the area": 0.18}}, {"charges": "+3/+2", "eV": {"HSE06": 0.16, "HISS": 0.5, "TASK": -0.41, "r²SCAN": -0.45}, "against amorphous In₃GaZn₂O₈": {"in the gap": ["HSE06", "HISS"], "under the valence edge": ["TASK", "r²SCAN"]}, "in_HSE06": {"both_charges_can_be_the_lowest": false, "mass_weighted_distortion_angstrom_root_u": 16.2, "note": "The two charges differ in their bonds, so the distortion and any relaxation energy include that rebonding, which may have a barrier.", "from the edges of amorphous In₃GaZn₂O₈, eV": {"over_valence": 0.16, "under_conduction": 2.1}, "from the edges of amorphous HfO₂, eV": {"over_valence": 0.6, "under_conduction": 4.95}, "at the fixed atoms of charge +3": {"vertical_level_eV": 1.96, "relaxation_energy_eV": 1.79}, "eV in a cell of twice the area": 0.02}}, {"charges": "+2/+1", "eV": {"HSE06": 1.42, "HISS": 1.97, "TASK": -0.07, "r²SCAN": 0.16}, "against amorphous In₃GaZn₂O₈": {"in the gap": ["HSE06", "HISS", "r²SCAN"], "under the valence edge": ["TASK"]}, "in_HSE06": {"both_charges_can_be_the_lowest": false, "mass_weighted_distortion_angstrom_root_u": 14.3, "note": "The two charges differ in their bonds, so the distortion and any relaxation energy include that rebonding, which may have a barrier.", "from the edges of amorphous In₃GaZn₂O₈, eV": {"over_valence": 1.42, "under_conduction": 0.84}, "from the edges of amorphous HfO₂, eV": {"over_valence": 1.86, "under_conduction": 3.7}, "eV in a cell of twice the area": 1.34}}, {"charges": "+2/0", "eV": {"HSE06": 1.08, "HISS": 1.52, "TASK": -0.13, "r²SCAN": 0.12}, "against amorphous In₃GaZn₂O₈": {"in the gap": ["HSE06", "HISS", "r²SCAN"], "under the valence edge": ["TASK"]}, "in_HSE06": {"both_charges_can_be_the_lowest": true, "mass_weighted_distortion_angstrom_root_u": 17.9, "note": "The two charges differ in their bonds, so the distortion and any relaxation energy include that rebonding, which may have a barrier.", "from the edges of amorphous In₃GaZn₂O₈, eV": {"over_valence": 1.08, "under_conduction": 1.18}, "from the edges of amorphous HfO₂, eV": {"over_valence": 1.52, "under_conduction": 4.03}, "eV in a cell of twice the area": 1.1}}, {"charges": "+1/0", "eV": {"HSE06": 0.74, "HISS": 1.07, "TASK": -0.19, "r²SCAN": 0.07}, "against amorphous In₃GaZn₂O₈": {"in the gap": ["HSE06", "HISS", "r²SCAN"], "under the valence edge": ["TASK"]}, "in_HSE06": {"both_charges_can_be_the_lowest": false, "mass_weighted_distortion_angstrom_root_u": 16.6, "note": "The two charges differ in their bonds, so the distortion and any relaxation energy include that rebonding, which may have a barrier.", "from the edges of amorphous In₃GaZn₂O₈, eV": {"over_valence": 0.74, "under_conduction": 1.52}, "from the edges of amorphous HfO₂, eV": {"over_valence": 1.18, "under_conduction": 4.37}, "at the fixed atoms of charge +1": {"vertical_level_eV": 2.59, "relaxation_energy_eV": 1.84}, "eV in a cell of twice the area": 0.86}}], "U = E(q+1) + E(q−1) − 2E(q), in eV, by q": {"+3": {"HSE06": -0.22, "HISS": -0.36, "TASK": 0.49, "r²SCAN": 0.23}, "+2": {"HSE06": 1.26, "HISS": 1.47, "TASK": 0.34, "r²SCAN": 0.61}, "+1": {"HSE06": -0.67, "HISS": -0.89, "TASK": -0.12, "r²SCAN": -0.09}}, "charge_states": [{"charge": "+4", "formation_energy_eV": {"HSE06": 0.67, "HISS": -0.8, "r²SCAN": 4.48}, "in_HSE06": {"net_spin_moment_mu_B": 0, "atoms": [{"atom": "Si261", "bonds_angstrom": {"O242": 1.592, "O137": 1.625, "O113": 1.664, "O88": 1.718}, "bond_angles_degrees": [103.1, 103.1, 106.7, 111.2, 113.9, 117.9], "iao_charge": 1.68}, {"atom": "In5", "bonds_angstrom": {"O250": 2.023, "O105": 2.059, "O249": 2.072, "O260": 2.392, "O191": 2.451}, "iao_charge": 1.19, "iao_charge_in_the_clean_stack": 1.2}, {"atom": "O195", "bonds_angstrom": {"In2": 2.148, "In15": 2.168, "Hf143": 2.175, "Hf144": 2.33}, "bond_angles_degrees": [86.6, 93.7, 97.4, 102.0, 114.6, 142.9], "iao_charge": -0.82, "iao_charge_in_the_clean_stack": -0.85}, {"atom": "In9", "bonds_angstrom": {"O132": 2.058, "O65": 2.123, "O260": 2.142, "O83": 2.204, "O250": 2.365, "O121": 2.405}, "iao_charge": 1.18, "iao_charge_in_the_clean_stack": 1.18}, {"atom": "O218", "bonds_angstrom": {"Ga20": 2.046, "In15": 2.059, "Zn42": 2.167}, "bond_angles_degrees": [94.9, 99.0, 157.8], "iao_charge": -0.91, "iao_charge_in_the_clean_stack": -0.91}, {"atom": "Zn60", "bonds_angstrom": {"O72": 1.882, "O259": 1.962, "O109": 2.009, "O213": 2.224}, "bond_angles_degrees": [73.9, 87.1, 99.9, 121.4, 141.2, 142.3], "iao_charge": 1.52, "iao_charge_in_the_clean_stack": 1.52}, {"atom": "O242", "bonds_angstrom": {"Si261": 1.592, "Hf147": 2.167}, "bond_angles_degrees": [151.6], "iao_charge": -0.94, "iao_charge_in_the_clean_stack": -0.89}, {"atom": "O88", "bonds_angstrom": {"O193": 1.448, "Si261": 1.718, "Hf163": 2.451}, "bond_angles_degrees": [110.5, 119.4, 123.7], "iao_charge": -0.47, "iao_charge_in_the_clean_stack": -0.76}], "new_bonds_angstrom": {"In5–O260": 2.39, "Zn60–O213": 2.22, "O88–O193": 1.45, "O88–Si261": 1.72, "O97–O187": 1.48, "O113–Si261": 1.66, "O137–Si261": 1.62, "Hf144–O195": 2.33, "O242–Si261": 1.59}, "broken_bonds_angstrom": {"In5–O195": 3.41, "In9–O218": 2.83, "Zn60–O242": 2.57, "O88–Hf164": 3.27, "Hf144–O193": 2.95}, "largest_move_of_a_host_atom_angstrom": {"within 5 Å": 1.19, "beyond": 0.58}, "included_correction_for_periodic_images_eV": 0.51, "near_atoms_angstrom": {"O88": [-0.46, 0.32, 0.56], "Si261": [-0.73, -0.69, -0.8], "O193": [-0.14, 1.67, 0.14], "O242": [0.48, -1.7, -1.02], "O113": [-0.71, 0.37, -2.07], "O97": [1.95, 0.17, 1.21], "O137": [-2.2, -1.33, -0.49], "O252": [-0.6, -2.18, 1.55], "Hf163": [0.35, -0.67, 2.66], "Hf144": [1.22, 1.24, -2.45], "O128": [2.39, 1.71, -0.81], "Zn57": [-1.8, 2.28, -1.16], "Hf179": [1.76, 2.4, 1.05], "O127": [0.77, 1.56, 2.77], "O117": [-3.1, 1.15, -0.17], "Hf172": [3.51, -1.21, 1.06], "Hf147": [2.22, -2.37, -2.12], "Hf164": [-3.09, 1.9, 1.67], "O72": [-1.86, -3.73, -1.37], "Zn60": [-0.22, -3.82, -2.3], "O259": [0.88, -2.85, -3.6], "O109": [1.49, -4.3, -1.36], "O195": [3.23, 2.05, -3.29], "Hf143": [4.11, 2.64, -1.39], "In2": [3.13, 0.45, -4.72], "In15": [2.35, 3.92, -3.97], "O213": [-1.76, -4.68, -3.66], "O191": [-4.73, 2.43, -4.31], "O218": [2.34, 3.49, -5.99], "O249": [3.77, 1.24, -6.57], "Ga20": [0.58, 4.4, -6.5], "O132": [3.38, -3.85, -6.01], "In5": [4.79, 3.0, -6.17], "O250": [4.59, 4.79, -5.25], "Zn42": [2.46, 2.29, -7.79], "O105": [-4.61, 2.03, -7.04], "O83": [1.6, 5.38, -7.86], "In9": [3.72, -5.41, -7.3], "O260": [4.03, 3.73, -8.32], "O121": [-4.92, -4.96, -7.16], "O65": [3.83, -3.99, -8.88]}}, "change of HSE06's formation energy in a cell of twice the area, eV": 0.32, "higher_forms_without_the_electronic_search": {"r²SCAN": [{"eV_higher": 0.55, "net_spin_moment_mu_B": 0, "new_bonds_angstrom": {"In5–O260": 2.35, "Zn60–O213": 2.15, "O88–Si261": 1.61, "O97–O187": 1.52, "O113–O193": 1.48, "O137–Si261": 1.64, "Hf144–O195": 2.29, "O193–Si261": 1.79, "O242–Si261": 1.61}, "broken_bonds_angstrom": {"In5–O195": 3.44, "Zn60–O242": 2.94, "O88–Hf164": 2.87, "Hf179–O193": 4.02}}]}}, {"charge": "+3", "formation_energy_eV": {"HSE06": 1.05, "HISS": 0.06, "r²SCAN": 3.79}, "in_HSE06": {"net_spin_moment_mu_B": 1, "atoms": [{"atom": "Si261", "bonds_angstrom": {"O242": 1.594, "O137": 1.623, "O113": 1.664, "O88": 1.71}, "bond_angles_degrees": [100.6, 101.6, 105.9, 116.0, 116.0, 116.2], "iao_charge": 1.68}, {"atom": "O97", "bonds_angstrom": {"Hf172": 2.045, "Hf163": 2.181, "Hf179": 2.271}, "bond_angles_degrees": [107.6, 109.1, 116.8], "iao_charge": -0.57, "iao_charge_in_the_clean_stack": -0.77}, {"atom": "O187", "bonds_angstrom": {"Hf172": 2.118, "Hf165": 2.18, "Hf179": 2.247}, "bond_angles_degrees": [90.3, 114.8, 128.7], "iao_charge": -0.65, "iao_charge_in_the_clean_stack": -0.81}, {"atom": "In5", "bonds_angstrom": {"O250": 2.017, "O105": 2.063, "O249": 2.069, "O191": 2.389, "O260": 2.446}, "iao_charge": 1.19, "iao_charge_in_the_clean_stack": 1.2}, {"atom": "O195", "bonds_angstrom": {"In2": 2.132, "In15": 2.147, "Hf143": 2.196, "Hf144": 2.395}, "bond_angles_degrees": [86.3, 93.1, 96.9, 101.8, 115.3, 142.6], "iao_charge": -0.83, "iao_charge_in_the_clean_stack": -0.85}, {"atom": "In9", "bonds_angstrom": {"O132": 2.065, "O65": 2.127, "O260": 2.147, "O83": 2.205, "O250": 2.32, "O121": 2.42}, "iao_charge": 1.18, "iao_charge_in_the_clean_stack": 1.18}, {"atom": "O218", "bonds_angstrom": {"Ga20": 2.036, "In15": 2.065, "Zn42": 2.179}, "bond_angles_degrees": [95.0, 99.0, 156.9], "iao_charge": -0.91, "iao_charge_in_the_clean_stack": -0.91}, {"atom": "Zn60", "bonds_angstrom": {"O72": 1.883, "O259": 1.964, "O109": 2.014, "O213": 2.285}, "bond_angles_degrees": [72.3, 87.2, 98.3, 122.3, 139.2, 144.9], "iao_charge": 1.52, "iao_charge_in_the_clean_stack": 1.52}], "new_bonds_angstrom": {"In5–O260": 2.45, "Zn60–O213": 2.28, "O88–O193": 1.45, "O88–Si261": 1.71, "O113–Si261": 1.66, "O137–Si261": 1.62, "Hf144–O195": 2.4, "O242–Si261": 1.59}, "broken_bonds_angstrom": {"In5–O195": 3.36, "In9–O218": 2.8, "Zn60–O242": 2.43, "O88–Hf164": 3.1, "Hf170–O229": 2.85}, "largest_move_of_a_host_atom_angstrom": {"within 5 Å": 1.18, "beyond": 0.58}, "hirshfeld_spins": {"O97": 0.49, "O187": 0.43}, "hyperfine_couplings_MHz": [{"atom": "O97", "isotope": "O-17", "isotropic": -42.7, "principal_values": [-219.3, 45.3, 46.1]}, {"atom": "O187", "isotope": "O-17", "isotropic": -47.1, "principal_values": [-201.5, 29.7, 30.6]}, {"atom": "Hf172", "isotope": "Hf-177", "isotropic": -23.0, "principal_values": [-24.9, -22.6, -21.5]}, {"atom": "O131", "isotope": "O-17", "isotropic": -7.8, "principal_values": [-17.7, -3.0, -2.8]}], "included_correction_for_periodic_images_eV": 0.27, "near_atoms_angstrom": {"O88": [-0.64, 0.4, 0.45], "Si261": [-0.82, -0.71, -0.84], "O193": [-0.1, 1.64, -0.06], "O97": [1.69, -0.02, 1.0], "O242": [0.37, -1.75, -1.05], "O113": [-0.76, 0.31, -2.16], "O137": [-2.27, -1.34, -0.5], "Hf163": [0.39, -0.69, 2.62], "O252": [-0.62, -2.21, 1.57], "Hf144": [1.17, 1.24, -2.39], "O128": [2.44, 1.68, -0.84], "Hf179": [1.84, 2.24, 1.05], "Zn57": [-1.82, 2.33, -1.18], "O127": [0.8, 1.51, 2.74], "O117": [-3.15, 1.2, -0.23], "Hf172": [3.44, -1.07, 1.13], "Hf164": [-3.08, 1.9, 1.64], "O187": [3.34, 0.87, 1.99], "Zn60": [-0.24, -3.77, -2.24], "O72": [-1.89, -3.77, -1.34], "O259": [0.87, -2.85, -3.58], "O109": [1.48, -4.3, -1.33], "Hf165": [2.64, 1.44, 3.97], "O195": [3.22, 2.07, -3.3], "Hf143": [4.13, 2.67, -1.4], "In2": [3.1, 0.46, -4.69], "In15": [2.32, 3.91, -3.95], "O213": [-1.79, -4.66, -3.65], "O191": [-4.75, 2.45, -4.31], "O218": [2.33, 3.52, -5.98], "O249": [3.75, 1.25, -6.56], "Ga20": [0.57, 4.41, -6.49], "O132": [3.36, -3.84, -5.99], "In5": [4.79, 2.99, -6.13], "Zn42": [2.46, 2.3, -7.78], "O250": [4.58, 4.81, -5.28], "O105": [-4.62, 2.03, -7.04], "O83": [1.59, 5.38, -7.85], "In9": [3.71, -5.42, -7.28], "O260": [4.01, 3.73, -8.33], "O121": [-4.92, -4.95, -7.17], "O65": [3.82, -4.01, -8.87]}}, "change of HSE06's formation energy in a cell of twice the area, eV": 0.27, "higher_forms_without_the_electronic_search": {"HSE06": [{"eV_higher": 0.03, "net_spin_moment_mu_B": 1, "new_bonds_angstrom": {"In5–O260": 2.43, "Zn60–O213": 2.21, "O88–O193": 1.3, "O97–Si261": 1.71, "O113–Si261": 1.67, "O137–Si261": 1.67, "Hf144–O195": 2.29, "O242–Si261": 1.6}, "broken_bonds_angstrom": {"In5–O195": 3.41, "In9–O218": 2.89, "Zn51–O113": 3.22, "O97–Hf179": 3.06, "Hf144–O193": 3.56}}], "r²SCAN": [{"eV_higher": 0.18, "net_spin_moment_mu_B": 1, "new_bonds_angstrom": {"In5–O260": 2.38, "Zn60–O213": 2.19, "O88–O193": 1.33, "O97–Si261": 1.71, "O113–Si261": 1.67, "O137–Si261": 1.67, "Hf144–O195": 2.3, "O242–Si261": 1.6}, "broken_bonds_angstrom": {"In5–O195": 3.42, "Zn51–O113": 3.23, "O97–Hf179": 3.04, "Hf144–O193": 3.57}}, {"eV_higher": 0.26, "net_spin_moment_mu_B": 1, "new_bonds_angstrom": {"In5–O260": 2.38, "O88–O97": 1.47, "O88–Si261": 1.7, "O113–Si261": 1.65, "O137–Si261": 1.62, "Hf144–O195": 2.36, "Hf168–O193": 2.25, "O242–Si261": 1.59}, "broken_bonds_angstrom": {"In5–O195": 3.37, "Zn51–O113": 2.81, "O88–Hf164": 3.75, "Hf144–O193": 3.38}}, {"eV_higher": 0.31, "net_spin_moment_mu_B": 1, "new_bonds_angstrom": {"Zn60–O213": 2.15, "O88–Si261": 1.61, "O97–O242": 1.33, "O113–Si261": 1.67, "O117–Si261": 1.7, "O137–Si261": 1.63}, "broken_bonds_angstrom": {"Zn57–O117": 2.39, "Zn60–O242": 3.08, "O97–Hf179": 3.15}}, {"eV_higher": 0.38, "net_spin_moment_mu_B": 1, "new_bonds_angstrom": {"In5–O260": 2.42, "Zn51–O242": 1.95, "Zn57–O113": 1.95, "Zn60–O213": 2.13, "O88–O97": 1.48, "O88–Si261": 1.74, "O113–Si261": 1.66, "O137–Si261": 1.63, "Hf144–O195": 2.65, "Hf144–O242": 2.1, "Hf163–O193": 2.25, "Hf164–O193": 2.26, "O193–Si261": 1.61}, "broken_bonds_angstrom": {"In5–O195": 3.29, "Zn51–O113": 3.38, "Zn57–O193": 3.43, "Zn60–O242": 3.53, "O88–Hf163": 3.12, "O88–Hf164": 4.85, "Hf144–O193": 4.34, "Hf147–O242": 3.62, "Hf179–O193": 3.63}}]}}, {"charge": "+2", "formation_energy_eV": {"HSE06": 1.21, "HISS": 0.56, "r²SCAN": 3.34}, "in_HSE06": {"net_spin_moment_mu_B": 0, "atoms": [{"atom": "Si261", "bonds_angstrom": {"O88": 1.684, "O137": 1.753, "O113": 1.792, "O117": 1.865, "O242": 1.866, "O193": 1.914}, "iao_charge": 1.61}, {"atom": "Zn60", "bonds_angstrom": {"O72": 1.883, "O259": 1.934, "O109": 2.036, "O213": 2.156}, "bond_angles_degrees": [75.4, 85.0, 103.2, 118.3, 139.8, 147.1], "iao_charge": 1.51, "iao_charge_in_the_clean_stack": 1.52}, {"atom": "O242", "bonds_angstrom": {"O97": 1.436, "Si261": 1.866, "Hf144": 2.507}, "bond_angles_degrees": [83.9, 105.3, 108.6], "iao_charge": -0.45, "iao_charge_in_the_clean_stack": -0.89}, {"atom": "Hf147", "bonds_angstrom": {"O63": 1.95, "O89": 2.006, "O91": 2.044, "O259": 2.078, "O109": 2.125}, "iao_charge": 1.54, "iao_charge_in_the_clean_stack": 1.52}], "new_bonds_angstrom": {"Zn60–O213": 2.16, "O88–Si261": 1.68, "O97–O242": 1.44, "O113–Si261": 1.79, "O117–Si261": 1.87, "O137–Si261": 1.75, "Hf144–O242": 2.51, "O193–Si261": 1.91, "O242–Si261": 1.87}, "broken_bonds_angstrom": {"Zn60–O242": 3.74, "Hf147–O242": 3.1}, "largest_move_of_a_host_atom_angstrom": {"within 5 Å": 1.38, "beyond": 0.26}, "included_correction_for_periodic_images_eV": 0.13, "near_atoms_angstrom": {"O242": [0.53, -0.71, -0.46], "Si261": [-1.16, 0.08, -0.37], "O97": [1.3, -0.28, 0.67], "O193": [-0.08, 1.66, -0.43], "O88": [-1.21, 0.31, 1.3], "O113": [-0.91, 0.15, -2.14], "O137": [-2.25, -1.29, -0.35], "Hf144": [0.94, 1.0, -2.24], "Hf163": [0.16, -0.67, 2.62], "O252": [-0.62, -2.3, 1.6], "Hf179": [1.73, 2.17, 0.9], "O117": [-2.72, 1.09, -0.44], "O128": [2.48, 1.58, -0.92], "O127": [0.78, 1.51, 2.67], "Zn57": [-1.51, 2.67, -1.21], "O91": [2.27, -0.54, -2.72], "Hf172": [3.32, -1.06, 1.14], "Hf164": [-2.8, 1.76, 1.58], "Hf147": [2.42, -2.5, -2.15], "O89": [3.53, -2.06, -0.53], "O72": [-1.84, -3.65, -1.39], "Zn60": [-0.23, -3.85, -2.35], "O259": [0.91, -2.84, -3.54], "O109": [1.48, -4.21, -1.3], "O63": [3.81, -3.39, -3.18], "O213": [-1.74, -4.64, -3.66]}}, "change of HSE06's formation energy in a cell of twice the area, eV": 0.14, "higher_forms_without_the_electronic_search": {"HSE06": [{"eV_higher": 0.15, "net_spin_moment_mu_B": 0, "new_bonds_angstrom": {"O88–O193": 1.45, "O88–Si261": 1.71, "O113–Si261": 1.67, "O137–Si261": 1.62, "O242–Si261": 1.59}, "broken_bonds_angstrom": {"O88–Hf164": 3.03}}], "r²SCAN": [{"eV_higher": 0.16, "net_spin_moment_mu_B": 0, "new_bonds_angstrom": {"Zn57–O88": 1.98, "Zn57–O113": 1.96, "Zn60–O213": 2.15, "O88–Hf174": 1.99, "O117–Hf163": 2.63, "O117–O193": 1.48, "O117–Si261": 1.72, "O137–Si261": 1.64, "Hf144–O242": 2.42, "O242–Si261": 1.6, "O252–Si261": 1.67}, "broken_bonds_angstrom": {"Zn57–O117": 2.83, "Zn57–O193": 2.32, "Zn60–O242": 3.0, "O88–Hf163": 5.11, "O117–Hf174": 3.83}}, {"eV_higher": 0.38, "net_spin_moment_mu_B": 0, "new_bonds_angstrom": {"Zn60–O213": 2.18, "O88–Si261": 1.7, "O97–Hf144": 2.51, "O97–Hf147": 2.45, "O97–O242": 1.46, "O113–Si261": 1.8, "O117–Si261": 1.88, "O137–Si261": 1.76, "Hf163–O242": 2.39, "O193–Si261": 1.92, "O242–Si261": 1.8}, "broken_bonds_angstrom": {"Zn60–O242": 3.81, "O97–Hf163": 3.41, "O97–Hf179": 3.47, "Hf147–O242": 3.51}}, {"eV_higher": 0.55, "net_spin_moment_mu_B": 0, "new_bonds_angstrom": {"Zn60–O213": 2.18, "O88–Si261": 1.61, "O97–O242": 1.48, "O113–Si261": 1.67, "O117–Si261": 1.7, "O137–Si261": 1.62, "Hf172–O242": 2.19}, "broken_bonds_angstrom": {"Zn57–O117": 2.32, "Zn60–O242": 3.25, "O97–Hf179": 3.02}}, {"eV_higher": 0.86, "net_spin_moment_mu_B": 0, "new_bonds_angstrom": {"Zn60–O213": 2.13, "O88–Si261": 1.64, "O113–Si261": 1.7, "O117–Si261": 1.91, "O137–Si261": 1.66, "Hf170–O242": 2.33, "O242–O252": 1.48, "O242–Si261": 1.87}, "broken_bonds_angstrom": {"Zn60–O242": 3.13, "Hf147–O242": 3.7}}]}}, {"charge": "+1", "formation_energy_eV": {"HSE06": 2.63, "HISS": 2.53, "r²SCAN": 3.5}, "in_HSE06": {"net_spin_moment_mu_B": 1, "atoms": [{"atom": "Si261", "bonds_angstrom": {"O242": 1.622, "O137": 1.643, "O88": 1.654, "O113": 1.7}, "bond_angles_degrees": [100.3, 100.6, 110.4, 110.6, 112.8, 122.3], "iao_charge": 1.66}, {"atom": "O193", "bonds_angstrom": {"Zn57": 2.039, "Hf144": 2.184, "Hf179": 2.257}, "bond_angles_degrees": [96.0, 101.5, 156.3], "iao_charge": -0.68, "iao_charge_in_the_clean_stack": -0.89}, {"atom": "O88", "bonds_angstrom": {"Si261": 1.654, "Hf163": 2.27, "Hf164": 2.823}, "bond_angles_degrees": [112.0, 115.3, 125.2], "iao_charge": -0.75, "iao_charge_in_the_clean_stack": -0.76}], "new_bonds_angstrom": {"O88–Si261": 1.65, "O113–Si261": 1.7, "O137–Si261": 1.64, "O242–Si261": 1.62}, "largest_move_of_a_host_atom_angstrom": {"within 5 Å": 0.85, "beyond": 0.25}, "hirshfeld_spins": {"O193": 0.56, "O88": 0.35}, "hyperfine_couplings_MHz": [{"atom": "O193", "isotope": "O-17", "isotropic": -86.7, "principal_values": [-279.7, 9.3, 10.2]}, {"atom": "O88", "isotope": "O-17", "isotropic": -80.2, "principal_values": [-207.7, -17.1, -15.9]}, {"atom": "Si261", "isotope": "Si-29", "isotropic": 17.0, "principal_values": [16.1, 16.7, 18.1]}, {"atom": "O190", "isotope": "O-17", "isotropic": -7.1, "principal_values": [-15.4, -3.0, -2.8]}], "localised_orbitals": [{"eV": 2.29, "spin": "down", "filling": 0.0, "share_on_the_near_atoms": 0.9, "largest_shares": {"O193": 0.49, "O88": 0.32}}], "included_correction_for_periodic_images_eV": 0.03, "near_atoms_angstrom": {"O88": [-0.87, 0.17, 0.71], "Si261": [-0.9, -0.75, -0.67], "O97": [1.6, -0.11, 0.81], "O193": [0.09, 1.82, -0.33], "O242": [0.29, -1.79, -1.04], "O113": [-0.88, 0.24, -2.05], "Hf163": [0.34, -0.69, 2.43], "Hf144": [1.0, 1.19, -2.22], "O137": [-2.36, -1.48, -0.51], "O252": [-0.71, -2.33, 1.58], "Hf179": [1.92, 2.11, 0.97], "Zn57": [-1.73, 2.29, -1.12], "O127": [0.84, 1.51, 2.67], "O128": [2.55, 1.7, -0.96], "O117": [-3.17, 1.19, -0.27], "Hf172": [3.34, -0.96, 1.18], "Hf164": [-2.98, 1.81, 1.61]}}, "change of HSE06's formation energy in a cell of twice the area, eV": 0.06, "higher_forms_without_the_electronic_search": {"HSE06": [{"eV_higher": 0.05, "net_spin_moment_mu_B": 1, "new_bonds_angstrom": {"Zn57–O113": 1.95, "Zn60–O213": 2.15, "O88–Si261": 1.63, "O137–Si261": 1.65, "Hf144–O242": 2.2, "O242–Si261": 1.61, "O252–Si261": 1.69}, "broken_bonds_angstrom": {"Zn60–O242": 3.23, "Hf147–O242": 2.94}}], "r²SCAN": [{"eV_higher": 0.16, "net_spin_moment_mu_B": 1, "new_bonds_angstrom": {"Zn57–O113": 1.96, "Zn60–O213": 2.14, "O88–Si261": 1.64, "O137–Si261": 1.65, "Hf144–O242": 2.22, "O242–Si261": 1.61, "O252–Si261": 1.7}, "broken_bonds_angstrom": {"Zn60–O242": 3.21, "Hf147–O242": 2.87}}, {"eV_higher": 0.2, "net_spin_moment_mu_B": 1, "new_bonds_angstrom": {"Zn57–O113": 1.95, "Zn60–O213": 2.1, "O88–Si261": 1.63, "O97–Si261": 1.66, "Hf144–O242": 2.42, "O193–Si261": 1.65, "O242–Si261": 1.62}, "broken_bonds_angstrom": {"Zn57–O193": 2.3, "Zn60–O242": 3.04}}, {"eV_higher": 1.09, "net_spin_moment_mu_B": 1, "new_bonds_angstrom": {"O88–Si261": 1.62, "O113–Si261": 1.67, "O117–Si261": 1.7, "O137–Si261": 1.64}, "broken_bonds_angstrom": {"Zn57–O117": 2.32}}]}}, {"charge": "0", "formation_energy_eV": {"HSE06": 3.38, "HISS": 3.61, "r²SCAN": 3.57}, "in_HSE06": {"net_spin_moment_mu_B": 0, "atoms": [{"atom": "Si261", "bonds_angstrom": {"O242": 1.616, "O88": 1.618, "O193": 1.643, "O97": 1.654}, "bond_angles_degrees": [99.7, 100.7, 100.8, 104.5, 106.9, 139.9], "iao_charge": 1.66}, {"atom": "Zn60", "bonds_angstrom": {"O72": 1.864, "O259": 1.938, "O109": 2.037, "O213": 2.135}, "bond_angles_degrees": [77.0, 86.0, 103.4, 115.7, 143.2, 144.0], "iao_charge": 1.51, "iao_charge_in_the_clean_stack": 1.52}, {"atom": "O242", "bonds_angstrom": {"Si261": 1.616, "Hf147": 2.373, "Hf144": 2.424}, "bond_angles_degrees": [87.8, 96.5, 136.2], "iao_charge": -0.93, "iao_charge_in_the_clean_stack": -0.89}], "new_bonds_angstrom": {"Zn57–O113": 1.96, "Zn60–O213": 2.13, "O88–Si261": 1.62, "O97–Si261": 1.65, "Hf144–O242": 2.42, "Hf171–O255": 2.82, "O193–Si261": 1.64, "O242–Si261": 1.62}, "broken_bonds_angstrom": {"Zn60–O242": 3.08}, "largest_move_of_a_host_atom_angstrom": {"within 5 Å": 1.11, "beyond": 0.54}, "included_correction_for_periodic_images_eV": 0.0, "near_atoms_angstrom": {"Si261": [0.0, 0.0, 0.0], "O242": [0.33, -0.88, -1.32], "O88": [-1.11, 0.1, 1.17], "O193": [0.13, 1.58, -0.43], "O97": [1.35, -0.29, 0.92], "Hf163": [0.2, -0.81, 2.71], "Hf144": [0.93, 1.19, -2.43], "O252": [-0.62, -2.43, 1.62], "Hf179": [1.98, 2.18, 0.96], "O113": [-1.02, 1.08, -2.75], "O128": [2.55, 1.64, -0.94], "O127": [0.84, 1.47, 2.72], "Zn57": [-1.85, 2.22, -1.4], "O137": [-2.86, -1.63, 0.01], "O117": [-3.15, 1.15, -0.38], "Hf164": [-2.79, 1.62, 1.53], "Hf172": [3.29, -1.11, 1.22], "Hf147": [2.18, -2.15, -2.11], "O72": [-1.87, -3.59, -1.38], "Zn60": [-0.31, -3.69, -2.39], "O109": [1.39, -4.07, -1.34], "O259": [0.82, -2.68, -3.6], "O213": [-1.77, -4.55, -3.68]}}, "change of HSE06's formation energy in a cell of twice the area, eV": 0.17, "higher_forms_without_the_electronic_search": {"HSE06": [{"eV_higher": 0.12, "net_spin_moment_mu_B": 0, "new_bonds_angstrom": {"O88–Si261": 1.65, "O113–Si261": 1.72, "O137–Si261": 1.66, "O242–Si261": 1.64}}], "r²SCAN": [{"eV_higher": 0.07, "net_spin_moment_mu_B": 0, "new_bonds_angstrom": {"O88–Si261": 1.65, "O113–Si261": 1.72, "O137–Si261": 1.66, "O242–Si261": 1.65}}, {"eV_higher": 0.24, "net_spin_moment_mu_B": 0, "new_bonds_angstrom": {"Zn57–O113": 1.99, "Zn60–O213": 2.14, "O88–Si261": 1.64, "O137–Si261": 1.65, "Hf144–O242": 2.22, "O242–Si261": 1.61, "O252–Si261": 1.71}, "broken_bonds_angstrom": {"Zn60–O242": 3.23, "Hf147–O242": 3.0}}, {"eV_higher": 1.49, "net_spin_moment_mu_B": 0, "new_bonds_angstrom": {"O88–Si261": 1.62, "O113–Si261": 1.68, "O117–Si261": 1.73, "O137–Si261": 1.64}, "broken_bonds_angstrom": {"Zn57–O117": 2.36}}]}}], "to_add_to_HSE06's_formation_energies_eV": {"with Hf from amorphous HfO₂ that is in equilibrium with the element O": -10.39}, "charges_tried_and_not_held": {"HSE06": {"−1": "an electron lay in the stack's own empty states, wholly or in part"}, "r²SCAN": {"−1": "an electron lay in the stack's own empty states, wholly or in part"}}, "agreement_of_the_functionals": {"formation_energies_of_one_sign": "4 of 5"}, "run_times": ["r²SCAN relaxation in our DFT code (260 atoms): 135 s on 16 vCPUs (AMD EPYC).", "search of the defect's forms with the learned potential PET-MAD, 2 runs (260 atoms): 177 to 282 s each on 16 vCPUs (Intel Xeon).", "r²SCAN single point with a search for lower states in our DFT code (260 atoms): 209 s on 32 vCPUs (AMD EPYC).", "r²SCAN rough single points on the proposed forms in our DFT code, 4 runs (260 atoms): 169 to 349 s each on 16 vCPUs (AMD EPYC 9755, Intel Xeon 6975P-C, Intel Xeon Platinum 8488C).", "r²SCAN relaxation in our DFT code, 53 runs (260 atoms): 14 to 57 s each on one H100.", "relaxations with a learned potential, and not DFT, 10 runs (260 atoms): 10 to 25 s each on one shared H100.", "r²SCAN single point with a search for lower states in our DFT code, 6 runs (260 atoms): 22 to 52 s each on one H100.", "HSE06 relaxation in our DFT code (260 atoms): 35 s on one H200.", "HSE06 single point with a search for lower states in our DFT code (260 atoms): 1,199 s on 32 vCPUs (AMD EPYC).", "HSE06 relaxation in our DFT code, 17 runs (260 to 520 atoms): 25 to 181 s each on one H100.", "HSE06 single point with a search for lower states in our DFT code, 8 runs (260 atoms): 65 to 219 s each on one H100.", "HISS single point with a search for lower states in our DFT code, 5 runs (260 atoms): 80 to 86 s each on one H100.", "HISS single point with a search for lower states in our DFT code (260 atoms): 1,479 s on 32 vCPUs (AMD EPYC).", "TASK single point with a search for lower states in our DFT code, 5 runs (260 atoms): 19 to 24 s each on one H100.", "TASK single point with a search for lower states in our DFT code (260 atoms): 177 s on 32 vCPUs (AMD EPYC)."]}